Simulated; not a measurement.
{"formula": "Ca2IrZn6", "space_group": "P-3m1", "property": "electric field gradients and quadrupole couplings", "method": {"name": "r²SCAN", "program": "dft", "known_error": "These runs use's own PAW data, which differ from the ground state's."}, "notes": ["The gradients are for atoms at rest. Vzz is the tensor's principal value of largest size. A coupling is the size of eQVzz/h, for the isotope's tabulated quadrupole moment Q (Stone, IAEA, INDC(NDS)-0833, 2021).", "Spin–orbit coupling is left out, which can move the gradients at and beside Ir. In our tests it moved some heavy elements' by next to nothing, and Bi's in Bi₂Se₃ by over half."], "caution": "Some of these results are doubtful; see the notes after them.", "structure": {"cell": {"a": 5.593, "c": 5.892}, "sites": [["Ca", "2d", "1/3", "2/3", 0.1368], ["Ir", "1a", 0, 0, 0], ["Zn", "6i", 0.1739, 0.8261, 0.6689]], "relaxed_in": "r²SCAN", "starting_structure": "a calculated one from the Alexandria database"}, "values": {"sites": {"Ca": {"Vzz_1e21_V_per_m2": 1.41, "asymmetry": 0.0, "isotope": "43Ca", "quadrupole_coupling_size_MHz": 1.39, "highest_NQR_line_MHz": 0.297}, "Ir": {"Vzz_1e21_V_per_m2": -0.8, "asymmetry": 0.0, "Vzz_axis": "along c", "isotope": "191Ir", "quadrupole_coupling_size_MHz": 15.7, "highest_NQR_line_MHz": 7.87}, "Zn": {"Vzz_1e21_V_per_m2": -5.17, "asymmetry": 0.2, "isotope": "67Zn", "quadrupole_coupling_size_MHz": 15.2, "highest_NQR_line_MHz": 4.53}}}, "ground_state": {"method": "r²SCAN", "program": "dft", "energy_above_hull_meV_per_atom": 22, "magnetic_order": "none"}, "notes_on_the_results": {"notes": ["At Ir, a coarser mesh of k-points changes the gradient by 16%.", "By Löwdin's projections in the DFT code, Ir's d orbitals hold 8.50 electrons, and dxy + dx²−y² − (dxz + dyz)/2 − dz² is +0.03, with z along the axis of Vzz. These counts move charge from anions to cations, so they compare only between sites with like neighbours, and to about 0.03 electron. A positive imbalance makes Vzz more positive, but uneven p orbitals, which aren't counted, often outweigh it.", "The gradient at Ir is less sure than the known error says.", "At Ca and Zn, a coarser mesh of k-points may change the gradient by up to a quarter, or by 0.04 × 10²¹ V/m² where it is small."]}, "run_times": {"this_property": ["r²SCAN single point with electric field gradients (9 atoms, 3,150 k-points): 68 s on 4 vCPUs (Intel Xeon).", "r²SCAN single point with electric field gradients on a coarser k-mesh as a check (9 atoms, 1,617 k-points): 35 s on 4 vCPUs (Intel Xeon).", "r²SCAN single point (9 atoms, 675 k-points): 26 s on 4 vCPUs (AMD EPYC).", "Together these used 8.6 vCPU-minutes."]}}